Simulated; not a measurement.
{"formula": "Mg3Ag4Ga2", "space_group": "C2/m", "property": "optical response and colour of a metal", "method": {"name": "r²SCAN", "program": "dft", "known_error": "In our tests on 21 metals, its reflectance near 633 nm missed the measured one by 4 percentage points in the median, but by 19 to 28 in copper, TiN and AuAl₂, and in an earlier test by 38 in VN."}, "notes": ["The spectrum is that of independent particles, without local fields or spin–orbit coupling. The free electrons' damping isn't calculated, but taken as 0.1 eV. The transitions between bands are smeared by 0.1 eV, and their lifetimes, which would smooth peaks and dips, are left out.", "A reflectance is a flat surface's at normal incidence, and the colour is that of its mirror reflection in daylight. They and ε are means over polarisations. The film is free-standing and has that mean ε, and the sunlight is AM1.5G. The sphere is far smaller than the wavelength, and a value for a range is a mean over photon energy. The dip is the lowest clear local minimum from 390 to 750 nm, and its place is only rough.", "r²SCAN puts the filled d bands of Ag too high, so any transitions from them begin too low, in a true metal by some tenths of an eV.", "The lowest plasmon is taken as the first energy at which ε₁ rises through zero with an ε₂ under 2, or under 5 if that zero is sharp. The strongest peak of energy loss can lie far higher. Over 8 eV ε₁ often grazes zero, so the plasmon can be many eV wide, and another zero could have counted. Its energy hasn't been tested against measurement."], "caution": "The crystal's structure or ground state is in some doubt; see the notes after the results.", "values": {"unscreened_plasma_energy_of_free_electrons_eV": 5.72, "least_unscreened_plasma_energy_over_polarisations_eV": 5.23, "polarisation_of_plasmon_and_onset": "in the direction in which the crystal conducts best", "lowest_plasmon_eV": 10.13, "interband_onset_eV": null, "reflectance_percent": {"450 nm": 74, "550 nm": 69, "633 nm": 66, "650 nm": 66}, "permittivity_at_633_nm": {"ε1": -11, "ε2": 27}, "dip_in_reflectance": {"wavelength_nm": 650, "reflectance_percent": 66}, "interband_ε2": {"0.5 eV": 61, "0.75 eV": 54, "1 eV": 45, "1.25 eV": 35, "1.5 eV": 35, "2 eV": 27, "3 eV": 10, "5 eV": 2.4}, "plasmonic_quality_−ε1/ε2_at_633_nm": 0.4, "colour_CIELAB": {"L*": 87, "a*": -1, "b*": -4, "C*": 4}, "sunlight_absorbed_by_an_opaque_piece_percent": 28, "daylight_through_a_10_nm_film_percent": 15, "width_of_hyperbolic_range_eV": 0.0, "absorption_of_a_small_sphere_in_water_um2_per_um3": {"400 to 700 nm": 10, "700 to 1350 nm": 3.7}, "mean_interband_ε2_from_800_to_2500_nm": 45}, "structure": {"cell": {"a": 8.552, "b": 4.422, "c": 8.52, "beta": 92.02}, "sites": [["Mg", "2a", 0, 0, 0], ["Mg", "4i", 0.3728, 0, 0.2311], ["Ag", "4i", 0.0537, 0, 0.3347], ["Ag", "4i", 0.3156, 0, 0.8955], ["Ga", "4i", 0.2564, 0, 0.5881]], "relaxed_in": "r²SCAN", "starting_structure": "a calculated one from the Alexandria database"}, "ground_state": {"method": "r²SCAN", "program": "dft", "energy_above_hull_meV_per_atom": 27, "magnetic_order": "none"}, "notes_on_the_results": {"notes": ["The free electrons' plasma energy is 5.72 eV (6.0 along b, 5.9 at 43° from c and 5.2 at 41° from a). The plasmon is given for light polarised in the direction in which the crystal conducts best. With the transitions between bands, the lowest plasmon lies at 10.13 eV, where that polarisation's ε₁ rises through zero and ε₂, with the free electrons' part, is 1.2.", "For light polarised in the direction in which the crystal conducts best, the ε₂ of the transitions between bands is already over 1 at 0.3 eV, the lowest energy that is looked at, so no onset is given. A clear window, in which it stays under 1 just above the plasmon, is looked for only where the plasmon lies under 5 eV.", "At 633 nm, depending on the polarisation, the reflectance runs from 62 to 71%, a contrast of 9 points.", "The absorption of a small sphere of it in water has no strong, clear peak between 0.5 and 5 eV, but rises to 218 μm² per μm³ by 5 eV. The sphere's plasmon needs ε₁ near −3.5 and a small ε₂.", "The remaining notes are on the crystal's structure and ground state.", "The crystal's relaxation moved far from the starting structure."]}, "run_times": {"this_property": ["r²SCAN single point with independent-particle optics (9 atoms, 384 k-points, 192-point k-mesh for the optics, 116 bands, k·p interpolation between the k-points): 98 s on 4 vCPUs (AMD EPYC)."]}}